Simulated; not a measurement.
{"formula": "La5RuAg4", "space_group": "P4/mmm", "property": "a calculation that gave no result", "of": {"calculation": "magnetocrystalline anisotropy", "settings": {"functional": "r2SCAN", "self-consistent": false}}, "method": {"name": "magnetocrystalline anisotropy, for the crystal as relaxed in r²SCAN", "program": "dft"}, "caution": "The crystal's structure or ground state is in some doubt; see the notes after the results.", "structure": {"cell": {"a": 3.687, "c": 19.564}, "sites": [["La", "1a", 0, 0, 0], ["La", "2g", 0, 0, 0.2046], ["La", "2g", 0, 0, 0.4141], ["Ru", "1d", 0.5, 0.5, 0.5], ["Ag", "2h", 0.5, 0.5, 0.1025], ["Ag", "2h", 0.5, 0.5, 0.3055]], "relaxed_in": "r²SCAN", "starting_structure": "a calculated one from the Alexandria database"}, "ground_state": {"method": "r²SCAN", "program": "dft", "energy_above_hull_meV_per_atom": 59, "magnetic_order": "ferromagnetic", "kind_of_order_is_decided_in_this_method": false}, "notes_on_the_results": {"notes": ["The anisotropy is not settled, since the spins' response to spin–orbit coupling could not be solved.", "The remaining notes are on the crystal's structure and ground state.", "The magnetic order is undecided, since the lowest states are too close to rank with confidence. DFT often gives a metal weak moments that the real one lacks, so this one's may not be real.", "The ground state leaves out spin–orbit coupling, which is strong on Ru, and can change or remove the moments, and with them the order and any gap."]}, "run_times": {"this_calculation": ["r²SCAN single point with force-theorem magnetic anisotropy, stopped by an error (10 atoms, 162 k-points, spin-polarised): 64 s on 16 vCPUs (AMD EPYC)."]}}